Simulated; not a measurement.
{"formula": "TiSnO3", "space_group": "R-3", "property": "band gap under pressure", "method": {"name": "r²SCAN+rVV10, from cells of slightly less and more volume with the shape and atoms relaxed, at 0 K", "program": "dft", "known_error": "In our tests of r²SCAN on nine mostly stiff crystals without moments, the gap's dE/d ln V was on average 1.0 eV from the measured one and its dE/dP 7 meV per GPa, though a soft crystal's error per GPa can be many times that."}, "notes": ["Its molecules, chains or layers are only weakly bound to one another, so the modulus, and any slope per GPa, is rough.", "The slopes leave out spin–orbit coupling, which can change them.", "The remaining notes are on the crystal's structure and ground state.", "The gap in r²SCAN+rVV10 is typically 20 to 30% too narrow, by our tests."], "values": {"gap_slope_with_pressure_meV_per_GPa": -168, "gap_slope_with_log_volume_eV": 4.17, "least_direct_gap_slope_with_log_volume_eV": 4.35, "hydrostatic_bulk_modulus_GPa": 24.8}, "measured": ["Measured: bulk modulus 23 GPa (synchrotron powder diffraction in a diamond anvil cell to 19 GPa)."], "structure": {"cell": {"a": 5.062, "c": 20.54}, "sites": [["Ti", "6c", 0, 0, 0.1701], ["Sn", "6c", 0, 0, 0.393], ["O", "18f", 0.0012, 0.3555, 0.5519]], "relaxed_in": "r²SCAN+rVV10", "starting_structure": "a calculated one from the Materials Project"}, "ground_state": {"method": "r²SCAN+rVV10", "program": "dft", "energy_above_hull_meV_per_atom": 27, "band_gap_eV": 1.23, "band_gap_with_spin_orbit_eV": 1.22, "magnetic_order": "none"}, "notes_on_the_results": {"notes": ["With 2% less and more volume (steps of 0.02 in ln V), and the shape and atoms relaxed, the pressure changes by +0.57 and −0.42 GPa, which is a bulk modulus of 24.8 GPa. Each 1% of volume changes a by 0.06% and c by 0.88%.", "The r²SCAN+rVV10 gap changes by −85 meV when squeezed and by +82 meV when stretched, so dE/d ln V is 4.17 eV and dE/dP is −167.9 meV per GPa.", "The least direct gap changes by −89 meV when squeezed and by +85 meV when stretched, so its dE/d ln V is 4.35 eV and its dE/dP is −175.1 meV per GPa."]}, "run_times": {"this_property": ["r²SCAN+rVV10 relaxation in a fixed cell, 5 runs (10 atoms, 256 k-points): from 7 s (1 step) to 35 s (5 steps) on 16 vCPUs, summing to 1.7 min.", "r²SCAN+rVV10 single point with band energies, 3 runs (10 atoms, 81 k-points, bands at 52 k-points): 12 to 18 s each on 4 vCPUs (AMD EPYC), summing to 46 s.", "Together these used 30 vCPU-minutes."]}}